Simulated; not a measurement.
{"formula": "KFe2Al3Si2O10(OH)2", "space_group": "P1", "property": "magnetic ground state among collinear orders", "method": {"name": "r²SCAN+U (U = 2.5 eV on Fe)", "program": "dft", "known_error": "On oxides and halides with a U in our tests, it told rightly whether a magnet has a net moment or is an antiferromagnet in 158 of 184, missed measured ordered moments by 0.3 μB on average, and gave an order to 10 of 11 that really have none. Its competing phases and elements may have used any of our builds. Put on one zero, their energies agreed within 0.13 meV per atom in nine of ten, but about one magnetic run in fifty ended in another state."}, "notes": ["The moments are spins alone, and a site's is that within a sphere whose radius is about 0.4 of its atom's shortest bond.", "A label such as Fe1 counts that element's sites, in the structure's order.", "In our tests on oxides, the gap in r²SCAN with a U missed measured ones by 0.5 eV on average, and was about as often too wide as too narrow."], "caution": "Some of these results are doubtful; see the notes after them.", "structure": {"cell": {"a": 5.332, "b": 5.353, "c": 10.301, "alpha": 95.74, "beta": 94.93, "gamma": 119.83}, "sites": [["K", "1a", 0.0051, -0.0028, 0.0002], ["Fe", "1a", 0.158, 0.832, 0.5018], ["Fe", "1a", 0.4923, 0.5047, 0.4992], ["Al", "1a", 0.2558, 0.5903, 0.7724], ["Al", "1a", 0.7361, 0.4061, 0.228], ["Al", "1a", 0.823, 0.1773, 0.4996], ["H", "1a", 0.0543, 0.0889, 0.3055], ["H", "1a", 0.8942, 0.9546, 0.6938], ["Si", "1a", 0.4108, 0.7529, 0.2268], ["Si", "1a", 0.5986, 0.2601, 0.7741], ["O", "1a", 0.0698, 0.6479, 0.1819], ["O", "1a", 0.0883, 0.1243, 0.4005], ["O", "1a", 0.169, 0.5092, 0.5975], ["O", "1a", 0.3746, 0.9582, 0.822], ["O", "1a", 0.4715, 0.4931, 0.1787], ["O", "1a", 0.4902, 0.838, 0.3911], ["O", "1a", 0.528, 0.5131, 0.8213], ["O", "1a", 0.5607, 0.2033, 0.6097], ["O", "1a", 0.6199, 0.0426, 0.1659], ["O", "1a", 0.7798, 0.4348, 0.4023], ["O", "1a", 0.858, 0.9103, 0.5989], ["O", "1a", 0.9341, 0.3626, 0.8322]], "relaxed_in": "r²SCAN+U (U = 2.5 eV on Fe)", "starting_structure": "a calculated one from the Materials Project"}, "values": {"magnetic_order": "antiferromagnetic", "kind_of_order_is_decided_in_this_method": true, "net_moment_μB_per_formula_unit": 0.0, "site_moments_μB": {"Fe1": [3.47, -3.47], "Fe2": [3.45, -3.45], "O8": [0.05, -0.05], "O10": [0.07, -0.07]}, "list_of_orders": [{"order": "the ground state's order (spins opposed in all of the Fe1–Fe2 pairs at 3.06 Å, none at 3.08 Å and none at 10.24 Å)", "energy_meV_per_magnetic_atom": -3.2}, {"order": "spins opposed in all of the Fe1–Fe2 pairs at 3.06 Å, none at 3.08 Å and all at 10.24 Å", "energy_meV_per_magnetic_atom": -3.2}, {"order": "spins opposed in none of the Fe1–Fe2 pairs at 3.06 Å, none at 3.08 Å and all at 10.24 Å", "energy_meV_per_magnetic_atom": 0.0}, {"order": "parallel spins", "energy_meV_per_magnetic_atom": 0}]}, "ground_state": {"method": "r²SCAN+U", "program": "dft", "energy_above_hull_meV_per_atom": 0}, "notes_on_the_results": {"notes": ["By their coarse meshes of k-points, the list's energies can be several meV off.", "Spins are opposed in all of the Fe1–Fe2 pairs at 3.06 Å and in none at 3.08 Å. The spins form (1 −1 0) layers 1.6 to 3.1 Å apart, two up and two down.", "This is the lowest state found from 17 collinear starts. The list's distances and energies, per Fe, are from rougher runs with fewer k-points, on the structure relaxed from parallel spins. With the full k-points, and relaxed only where that promised a gain, this state lies 3.2 meV per Fe below parallel spins. Relaxing this order promised next to no gain, so its structure is the one to which the parallel start relaxed. The list leaves out further states, from +0.7 up.", "The electrons with a U may settle in several states, and this is the lowest that a search found in this cell."]}}